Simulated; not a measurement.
{"formula": "CdZnTe2", "space_group": "Cm", "property": "surface energy and band edges", "of": {"face": "(0 1 0)", "termination": "CdZnTe2, with CdZnTe2 at 2.22 Å beneath it as cut"}, "method": {"name": "r²SCAN+rVV10 on a slab, with HSE06 for the band edges that are marked so", "program": "dft", "known_error": "In our tests on ten faces, ionisation energies were on average 0.4 eV off in HSE06 and 0.8 in r²SCAN, and up to 1.1 and 1.7 too low (MgO), and seven faces' affinities 0.3 and 0.4 eV off on average, and up to 0.9 and 1.2; the surface energy is untested."}, "notes": ["The cut breaks 3.5 Cd–Te (2.79 to 2.80 Å) and 3.5 Zn–Te (2.65 to 2.68 Å) bonds per nm², for the two new faces together.", "The slab is bare and stoichiometric. A learned potential (PET-OMat) chose its cut and starting positions, from which r²SCAN+rVV10 relaxed it, with its middle held. A reconstruction may have been missed.", "The remaining notes are on the crystal's structure and ground state.", "The gap in r²SCAN+rVV10 is typically 20 to 30% too narrow, by our tests.", "With spin–orbit coupling a gap in r²SCAN+rVV10 is usually too narrow, so it needn't be nearer the real one than the gap without."], "structure": {"cell": {"a": 16.469, "b": 4.433, "c": 7.714, "beta": 117.39}, "sites": [["Cd", "2a", 0, 0, 0], ["Cd", "2a", 0.2414, 0, 0.9093], ["Zn", "2a", 0.4921, 0, 0.4873], ["Zn", "2a", 0.7496, 0, 0.4172], ["Te", "2a", 0.0501, 0, 0.6985], ["Te", "2a", 0.3097, 0, 0.3185], ["Te", "2a", 0.5676, 0, 0.248], ["Te", "2a", 0.8088, 0, 0.7966]], "relaxed_in": "r²SCAN+rVV10", "starting_structure": "a calculated one from the Alexandria database", "slab": {"atoms": 64, "thickness_A": 17.7, "surface_cell": {"a": 7.71, "b": 14.62, "gamma": 89.5}}}, "values": {"surface_energy_J_per_m2": 0.35, "ionisation_energy_eV": 5.34, "electron_affinity_eV": 3.94, "ionisation_energy_hse06_eV": 5.58, "electron_affinity_hse06_eV": 3.74, "gap_at_face_eV": 1.41, "tensile_surface_stress_averaged_over_directions_N_per_m": 0.3, "outer_atoms_move_out_from_slab_middle_A": {"Zn": -0.61, "Te": {"least": 0.03, "greatest": 0.35}, "Cd": -0.52}}, "ground_state": {"method": "r²SCAN+rVV10", "program": "dft", "energy_above_hull_meV_per_atom": 19, "magnetic_order": "none"}, "notes_on_the_results": {"notes": ["The values leave out spin–orbit coupling, which takes the crystal's gap from 1.41 to 1.16 eV, and can move both band edges.", "The remaining notes are on the crystal's structure and ground state.", "Another structure of this formula, one from the Materials Project in space group I-42d, lies 15 meV per atom below the crystal."]}, "run_times": {"this_property": ["The learned potential PET-OMat, first guess at the structure, which DFT may not use (8 atoms): 12 s on 4 vCPUs (AMD EPYC).", "The learned potential PET-OMat, screening and relaxations of candidate slabs, 3 runs (at most 128 atoms): from 44 s (1 face) to 2.8 min (14 faces) on 16 vCPUs, summing to 4.3 min.", "r²SCAN+rVV10 relaxation in a fixed cell, 6 runs (cell with vacuum): from 17 s (24 atoms, 4 k-points, 4 steps) to 84 s (64 atoms, 6 k-points, 5 steps) on 16 vCPUs (AMD EPYC), summing to 4.8 min.", "r²SCAN+rVV10 single point, 9 runs (cell with vacuum): from 22 s (40 atoms, 4 k-points) to 49 s (64 atoms, 6 k-points) on 16 vCPUs (AMD EPYC), summing to 5.1 min.", "r²SCAN+rVV10 single point, 5 runs: from 12 s (8 atoms, 44 k-points) to 37 s (40 atoms, 2 k-points, cell with vacuum) on 4 vCPUs (AMD EPYC), summing to 1.9 min.", "r²SCAN+rVV10 single point with band energies, 3 runs (cell with vacuum): from 88 s (40 atoms, 9 k-points, bands at 20 k-points) to 2.9 min (64 atoms, 6 k-points, bands at 17 k-points) on 16 vCPUs (AMD EPYC), summing to 6.9 min.", "r²SCAN+rVV10 single point with band energies, 2 runs (8 atoms, bands at 1 k-point): 9 s (36 k-points) and 13 s (72 k-points) on 4 vCPUs (AMD EPYC).", "HSE06 single point (8 atoms, 72 k-points): 19 s on 16 vCPUs (AMD EPYC).", "HSE06 single point, 3 runs (cell with vacuum): from 55 s (24 atoms, 4 k-points) to 2.6 min (40 atoms, 4 k-points) on 16 vCPUs (AMD EPYC), summing to 4.9 min.", "Together these used 7.2 vCPU-hours.", "These runs were for 3 cuts of its faces together."]}}